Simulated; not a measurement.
{"formula": "HfZr4TiSi4", "space_group": "P4/m", "property": "surface energy and work function", "of": {"face": "(1 0 0)", "termination": "half a plane of Hf, with Si at 0.87 Å beneath it as cut"}, "method": {"name": "r²SCAN on a slab", "program": "dft", "known_error": "In our r²SCAN tests on four faces of Fe and Ni, work functions were 0.25 to 1.0 eV too low, and Fe's mean surface energy matched measurement; other magnets' are untested."}, "notes": ["The slab was started in the crystal's magnetic order, and no other was tried at the face.", "The surface stress is rough: in our test on one face of a metal, it went from 0.8 to 1.9 N/m with the mesh and the thickness.", "The moments are sizes, for each element's outermost atoms, however deep those lie. Each is within a sphere whose radius is about 0.4 of its atom's shortest bond, so a change in that bond at the face changes the value by that alone.", "The cut leaves half of one plane on each side, and a face that ends in a whole plane can have very different values.", "The slab is bare and stoichiometric. A learned potential (PET-OMat) chose its cut and starting positions, from which r²SCAN relaxed it. A reconstruction may have been missed, and no other thickness was tried.", "The values leave out spin–orbit coupling.", "The remaining notes are on the crystal's structure and ground state.", "r²SCAN can give a metal moments that are too large, or that the real one lacks, and can choose the wrong order."], "structure": {"cell": {"a": 6.968, "c": 3.737}, "sites": [["Hf", "1a", 0, 0, 0], ["Zr", "4k", 0.1755, 0.3283, 0.5], ["Ti", "1c", 0.5, 0.5, 0], ["Si", "4j", 0.1252, 0.623, 0]], "relaxed_in": "r²SCAN", "starting_structure": "a calculated one, made by putting other elements into a structure from the Materials Project or the Crystallography Open Database and relaxing it with the learned potential PET-OMat", "slab": {"atoms": 80, "thickness_A": 13.9, "surface_cell": {"a": 7.47, "b": 13.94, "gamma": 90.0}}}, "values": {"surface_energy_J_per_m2": 2.19, "work_function_eV": 3.64, "tensile_surface_stress_averaged_over_directions_N_per_m": 1.5, "outer_atoms_move_out_from_slab_middle_A": {"Hf": -0.14}, "moment_within_spheres_of_topmost_atoms_μB": {"Ti": 0.65}, "their_moment_within_spheres_in_the_crystal_μB": {"Ti": 0.84}}, "ground_state": {"method": "r²SCAN", "program": "dft", "energy_above_hull_meV_per_atom": 15, "magnetic_order": "antiferromagnetic"}, "notes_on_the_results": {"notes": ["The cut breaks 15.4 Hf–Zr (3.20 Å), 15.4 Zr–Si (2.83 Å), 11.5 Zr–Zr (3.42 to 3.67 Å), 7.7 Hf–Si (2.77 Å) and 3.8 Si–Si (2.45 Å) bonds per nm², for the two new faces together.", "Another cut of this face gives 2.2 J/m², as the mean of its two sides."]}, "run_times": {"this_property": ["The learned potential PET-OMat, first guess at the structure, which DFT may not use (20 atoms): 13 s on 4 vCPUs (AMD EPYC).", "The learned potential PET-OMat, screening and relaxations of candidate slabs, 5 runs: from 53 s (at most 96 atoms, 1 face) to 2.5 min (at most 96 atoms, 8 faces) on 16 vCPUs (AMD EPYC), summing to 9.2 min.", "r²SCAN relaxation in a fixed cell, 6 runs (spin-polarised, cell with vacuum): from 5.3 min (40 atoms, 30 k-points, 5 steps) to 14 min (60 atoms, 20 k-points, 6 steps) on 16 vCPUs (Intel Xeon), summing to 52 min.", "r²SCAN relaxation in a fixed cell (80 atoms, 15 k-points, spin-polarised, cell with vacuum, 5 steps): 14 s on one H100 GPU.", "r²SCAN single point, 6 runs (spin-polarised): from 2.4 min (20 atoms, 672 k-points) to 9.8 min (60 atoms, 48 k-points, cell with vacuum) on 16 vCPUs, summing to 35 min.", "r²SCAN single point, 3 runs (spin-polarised): from 9 s (20 atoms, 624 k-points) to 13 s (80 atoms, 32 k-points, cell with vacuum) on one H100 GPU, summing to 32 s.", "Together these used 26 vCPU-hours and 46 s of an H100.", "These runs were for 5 cuts of its faces together."]}}